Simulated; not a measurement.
{"formula": "RbMgRhF6", "space_group": "Imma", "property": "elastic stiffness", "method": {"name": "r²SCAN, from the stresses under strains of about 1% with the atoms relaxed, at 0 K", "program": "dft", "known_error": "In our tests of r²SCAN on semiconductors and insulators without moments, the bulk modulus was typically 6% from the measured one (167 crystals), and the shear modulus 4%, mostly too high (57)."}, "notes": ["The constants are the independent ones, in Voigt's notation, with x along a and y in the plane of a and b.", "The first three moduli are a polycrystal's, as Hill's means of Reuss's and Voigt's bounds, and they give the sound speeds and the Debye temperature. The hydrostatic bulk modulus is a single crystal's, in the limit of zero pressure. The minimum conductivity is Cahill's estimate of what vibrations alone would carry in the same solid fully disordered, at high temperature, and isn't the crystal's.", "An elastically stable crystal can still have unstable vibrations.", "The remaining notes are on the crystal's structure and ground state.", "In our tests on compounds of Rh, Ir, Pd, Pt or Au with oxygen or a halogen, the gap in r²SCAN was typically 30 to 50% narrower than HSE06's, which may itself be too wide."], "structure": {"cell": {"a": 7.206, "b": 7.247, "c": 10.395}, "sites": [["Rb", "4e", 0, 0.25, 0.6558], ["Mg", "4a", 0, 0, 0], ["Rh", "4c", 0.25, 0.25, 0.25], ["F", "4e", 0, 0.25, 0.3308], ["F", "4e", 0, 0.25, 0.9394], ["F", "16j", 0.1984, 0.0464, 0.1293]], "relaxed_in": "r²SCAN", "starting_structure": "a calculated one from the Alexandria database"}, "values": {"bulk_modulus_GPa": 50.0, "shear_modulus_GPa": 32.0, "young_modulus_GPa": 79.2, "poisson_ratio": 0.24, "elastically_stable": true, "elastic_constants_GPa": {"C11": 90.7, "C12": 27.6, "C13": 20.2, "C22": 114, "C23": 39.6, "C33": 79.6, "C44": 40.6, "C55": 27.2, "C66": 29.6}, "density_g_per_cm3": 4.0, "hydrostatic_bulk_modulus_GPa": 49.0, "bulk_modulus_bounds_GPa": [49.0, 51.0], "shear_modulus_bounds_GPa": [31.5, 32.6], "universal_anisotropy_index": 0.22, "bulk_over_shear_modulus": 1.56, "young_moduli_along_x_y_z_GPa": [82.3, 90.3, 64.5], "linear_compressibilities_along_x_y_z_per_TPa": [7.93, 3.87, 8.63], "longitudinal_sound_speed_km_per_s": 4.82, "transverse_sound_speed_km_per_s": 2.83, "mean_sound_speed_km_per_s": 3.14, "debye_temperature_K": 378, "minimum_lattice_thermal_conductivity_W_per_m_K": 0.95}, "ground_state": {"method": "r²SCAN", "program": "dft", "energy_above_hull_meV_per_atom": 0, "magnetic_order": "none"}, "run_times": {"this_property": ["r²SCAN relaxation in a fixed cell for the elastic constants, 7 runs (18 atoms, 72 k-points): from 12 s to 29 s (both of those: 4 steps) on 16 vCPUs (Intel Xeon), summing to 2.1 min."]}}